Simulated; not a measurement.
{"formula": "C8H5NO5", "space_group": "P2_1/c", "property": "effective masses", "method": {"name": "r²SCAN+rVV10 without spin–orbit coupling or phonons, as the bare bands' conductivity masses, averaged over each edge's carriers at 300 K", "program": "The DFT code and BoltzTraP2 26.3.1"}, "notes": ["A carrier's mass is the harmonic mean over directions.", "The distance to the next band is the least at one k-point, among the states within 0.1 eV of the edge.", "A density-of-states mass gives the effective density of states at 300 K, and can lie under the conductivity mass where a band isn't parabolic.", "Values are capped at 50 mₑ. A heavier mass is only rough, and the interpolation's noise can make it far too light.", "Coordinates of k are in the reciprocal axes of the conventional cell.", "The remaining notes are on the crystal's structure and ground state.", "In a crystal of molecules, the gap in r²SCAN+rVV10 was typically 35 to 45% narrower than by G₀W₀ in our tests."], "caution": "Some of these results are doubtful; see the notes after them.", "values": {"electron_mass_mₑ": 22, "electron_masses_by_direction_mₑ": {"at 4° from a": 14, "along b": 22, "at 4° from the normal to the ab plane": "over 50"}, "electron_density_of_states_mass_mₑ": 16, "effective_density_of_conduction_states_at_300_K_per_cm3": 1.5e+21, "conduction_bottom_at": "near k = (0.22, 0, 0.23)", "distance_to_the_next_conduction_band_eV": 0.0, "hole_mass_mₑ": 8.2, "hole_masses_by_direction_mₑ": {"along c": 3.1, "along b": 24, "normal to the bc plane": "over 50"}, "hole_density_of_states_mass_mₑ": 11, "effective_density_of_valence_states_at_300_K_per_cm3": 9.2e+20, "valence_top_at": "zone-boundary point k = (0.5, 0, 0)", "distance_to_the_next_valence_band_eV": 0.0}, "structure": {"cell": {"a": 7.42, "b": 14.047, "c": 7.065, "beta": 99.81}, "sites": [["C", "4e", 0.0127, 0.0779, 0.2834], ["C", "4e", 0.0335, 0.7463, 0.1409], ["C", "4e", 0.0865, 0.6499, 0.1496], ["C", "4e", 0.1278, 0.2346, 0.798], ["C", "4e", 0.1782, 0.0993, 0.2212], ["C", "4e", 0.2327, 0.1942, 0.2317], ["C", "4e", 0.2863, 0.0263, 0.1441], ["C", "4e", 0.382, 0.1679, 0.727], ["H", "4e", 0.0361, 0.5052, 0.2223], ["H", "4e", 0.1178, 0.6988, 0.594], ["H", "4e", 0.3957, 0.1247, 0.6029], ["H", "4e", 0.4165, 0.0512, 0.1052], ["H", "4e", 0.4939, 0.1567, 0.8468], ["O", "4e", 0.209, 0.1489, 0.7852], ["O", "4e", 0.2393, 0.5565, 0.6225], ["O", "4e", 0.3179, 0.5457, 0.1089], ["O", "4e", 0.3285, 0.6899, 0.0022], ["O", "4e", 0.3795, 0.2322, 0.1742], ["N", "4e", 0.2553, 0.6267, 0.0827]], "relaxed_in": "r²SCAN+rVV10", "starting_structure": "a measured one from the Crystallography Open Database"}, "ground_state": {"method": "r²SCAN+rVV10", "program": "dft", "energy_above_hull_meV_per_atom": 462, "magnetic_order": "none"}, "notes_on_the_results": {"notes": ["The conduction band comes within 0.02 eV of its bottom at Γ too.", "Electrons, whose edge lies at a point near k = (0.22, 0, 0.23): 14.3 mₑ at 4° from a, 21.8 along b and 52 at 4° from the normal to the ab plane, with a harmonic mean of 22.3. Their band comes within 0.02 eV of that edge at Γ, where the gap counts as direct. Their density-of-states mass, with all bands and valleys, is 15.5 mₑ. At the edge's own wavevector, the next band lies 0.06 eV higher. Among the states within 0.1 eV of the edge, that vertical distance falls to zero.", "The valence band comes within 0.02 eV of its top at Γ too.", "Holes, whose edge lies at the zone-boundary point k = (0.5, 0, 0): 3.13 mₑ along c, 24.1 along b and 300 normal to the bc plane, with a harmonic mean of 8.23. Their band comes within 0.02 eV of that edge at Γ, where the gap counts as direct. Their density-of-states mass, with all bands and valleys, is 11.0 mₑ. At the edge's own wavevector, the next band lies 0.05 eV lower. Among the states within 0.1 eV of the edge, that vertical distance falls to zero.", "HSE06 puts the conduction bottom near k = (0.33, 0, 0.17), so the electrons' masses may differ from these.", "The remaining notes are on the crystal's structure and ground state.", "Its volume ends 5% smaller than in the measured structure from which it began. The calculation leaves out thermal and zero-point expansion."], "on_the_method": {"known_error": "We have no test on crystals of molecules or on bands as narrow as its electrons' and holes', whose masses depend strongly on the functional, and whose real carriers often hop as small polarons."}}, "run_times": {"this_property": ["r²SCAN+rVV10 single point with band energies, 6 runs (76 atoms, 12 k-points): from 5 s (bands at 2 k-points) to 3.0 min (bands at 320 k-points) on 16 vCPUs, summing to 6.2 min.", "BoltzTraP2, band interpolation and Boltzmann transport (76 atoms, 10 bands, 255 irreducible k-points): 3 s on 4 vCPUs (Intel Xeon).", "Together these used 99 vCPU-minutes."]}}